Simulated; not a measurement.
{"formula": "RbMgCl3", "space_group": "P6_3/mmc", "property": "relaxed structure and formation energy", "method": {"name": "r²SCAN+rVV10", "program": "dft"}, "notes": ["A learned potential took the relaxation's first steps, and DFT finished it. No distortion of lower symmetry was looked for, except any that an order of spins or orbitals brings, so the crystal may be unstable against one.", "The hull is built from a list of measured and predicted phases of these elements, in the same method. Most of those were relaxed by a learned potential and then loosely by DFT, which in a few left the potential's cell as it was.", "A label such as Rb1 counts that element's sites, in the structure's order.", "The formation energy is relative to bcc Rb, hcp Mg and Cl₂ molecules.", "The gap of a halide in r²SCAN+rVV10 is typically 25 to 35% too narrow, by our tests."], "caution": "Some of these results are doubtful; see the notes after them.", "values": {"formation_energy_eV_per_atom": -2.307, "energy_above_hull_meV_per_atom": 0, "cohesive_energy_eV_per_atom": 3.62, "band_gap_eV": 5.72, "gap_is_direct": true, "least_direct_gap_eV": 5.72, "density_g_per_cm3": 2.87, "volume_Å3_per_atom": 25.02, "magnetic_order": "none", "dimensions_of_bonding": 3, "is_polar": false, "nearest_neighbours_Å": {"Mg–Cl": 2.46, "Rb–Cl": 3.52}, "neighbours": {"Rb1": "12 Cl (6 at 3.52 and 6 at 3.57 Å) [RbCl₁₂ anticuboctahedron]", "Rb2": "12 Cl (6 at 3.52, 3 at 3.54 and 3 at 3.59 Å) [RbCl₁₂ cuboctahedron]", "Mg1": "6 Cl at 2.48 Å [MgCl₆ octahedron]", "Mg2": "6 Cl (3 at 2.46 and 3 at 2.50 Å) [MgCl₆ octahedron, angles 85 to 92°]", "Cl1": "2 Mg at 2.50 Å (77° apart) and 4 Rb (2 at 3.52 and 2 at 3.54 Å)", "Cl2": "2 Mg at 2.46 and 2.48 Å (179° apart) and 4 Rb (2 at 3.52, 1 at 3.57 and 1 at 3.59 Å)"}, "shortest_distances_of_other_pairs_Å": {"Mg–Mg": 3.12}, "lowest_mixture_of_other_formulas": [{"formula": "Rb4Mg3Cl10", "space_group": "I4/mmm", "share_of_atoms": 0.85, "formation_energy_eV_per_atom": -2.309, "structure_is_from": "Alexandria"}, {"formula": "MgCl2", "space_group": "R-3m", "share_of_atoms": 0.15, "formation_energy_eV_per_atom": -2.229, "structure_is_from": "the Materials Project"}], "energy_above_that_mixture_meV_per_atom": -10}, "measured": ["Measured at an unlisted temperature: a = 7.095 Å and c = 17.578 Å (Devaney et al., Inorganic Chemistry 20, 140, 1981; COD 4343763). The relaxed volume is 2.0% smaller. In the measured cell, the relaxed fractional coordinates put every atom within 0.05 Å of its measured place.", "Measured: density 2.77 g/cm³ (6H, single crystal).", "Measured: volume 25.54 Å³/atom (diffraction)."], "structure": {"cell": {"a": 7.041, "c": 17.482}, "sites": [["Rb", "2b", 0, 0, 0.25], ["Rb", "4f", "1/3", "2/3", 0.0872], ["Mg", "2a", 0, 0, 0], ["Mg", "4f", "1/3", "2/3", 0.6608], ["Cl", "6h", 0.5063, 0.0126, 0.25], ["Cl", "12k", 0.166, 0.332, 0.5819]], "relaxed_in": "r²SCAN+rVV10", "before_relaxation": {"source": "a measured one from the Crystallography Open Database", "space_group": "P6_3/mmc", "cell": {"a": 7.095, "c": 17.578}, "sites": [["Rb", "2b", 0, 0, 0.25], ["Rb", "4f", "1/3", "2/3", 0.0896], ["Mg", "2a", 0, 0, 0], ["Mg", "4f", "1/3", "2/3", 0.6597], ["Cl", "6h", 0.509, 0.018, 0.25], ["Cl", "12k", 0.1661, 0.3322, 0.5816]]}}, "notes_on_the_results": {"notes": ["Through its 6 Cl, Mg1 shares corners with 6 Mg (Mg–Cl–Mg 179°). Through its 6 Cl, Mg2 shares a face with 1 Mg, and corners with 3 Mg (Mg–Cl–Mg 179°). That count leaves out Rb.", "Another structure of this formula, one built by analogy with a form of KMgCl₃, in space group Pm-3m, lies 2 meV per atom above the crystal, which counts as a tie, and has nearly the same volume.", "The relaxed crystal is itself among the listed phases, one from the Materials Project, and the Materials Project or the COD lists a sample in its space group.", "No moments survive from a start with parallel spins.", "The band gap is direct, at Γ."], "on_the_method": {"known_error": "On compounds with a large volume per atom in our tests, it missed measured formation enthalpies by 0.06 eV per atom and volumes by 1.7% on average. Its competing phases and elements may have used any of our builds. Put on one zero, their energies agreed within 0.13 meV per atom in nine of ten, but about one magnetic run in fifty ended in another state."}}, "run_times": {"relaxation_and_ground_state": ["The learned potential PET-MAD, first guess at the structure, which DFT may not use (30 atoms): 21 s on 4 vCPUs (AMD EPYC).", "r²SCAN+rVV10 single point, 2 runs (30 atoms): 10 s (81 k-points) and 12 s (32 k-points, spin-polarised) on 16 vCPUs (AMD EPYC).", "r²SCAN+rVV10 relaxation (30 atoms, 32 k-points, 5 steps): 15 s on 16 vCPUs (AMD EPYC).", "r²SCAN+rVV10 single point with band energies, 2 runs (30 atoms, 32 k-points): 9 s (bands at 3 k-points) and 16 s (bands at 26 k-points) on 16 vCPUs (AMD EPYC).", "Together these used 18 vCPU-minutes."]}}